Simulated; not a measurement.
{"formula": "V3O5F3", "space_group": "Cc", "property": "surface energy and band edges", "of": {"face": "(0 1 0)", "termination": "F, with F at 0.96 Å and 2 O at 1.35 Å beneath it as cut"}, "method": {"name": "r²SCAN+U (U = 1 eV on V) on a slab, with HSE06 for the band edges that are marked so", "program": "dft", "known_error": "Magnets with a gap are untested, and on ten faces of other crystals ionisation energies were on average 0.8 eV too low in r²SCAN and 0.4 eV off in HSE06, and up to 1.7 and 1.1 too low. No slab in those tests had a U."}, "notes": ["The slab was started in the crystal's magnetic order, and no other was tried at the face.", "The band edges are the crystal's own, and leave out the face's states in the gap.", "The moments are sizes, for each element's outermost atoms, however deep those lie. Each is within a sphere whose radius is about 0.4 of its atom's shortest bond, so a change in that bond at the face changes the value by that alone.", "The cut isn't flat, but goes round some atoms.", "The cut breaks 9.1 V–F (1.94 to 2.02 Å) and 9.1 V–O (2.38 to 2.39 Å) bonds per nm², for the two new faces together.", "The slab is bare and stoichiometric. A learned potential (PET-OMat) chose its cut and starting positions, from which r²SCAN+U relaxed it, with its middle held. A reconstruction may have been missed.", "The remaining notes are on the crystal's structure and ground state.", "r²SCAN+U can choose the wrong magnetic order, or give one to a crystal that really has none.", "A U can give moments to a compound with one d electron that really has none, as it does the metal SrVO₃, and VO₂, whose ions really pair."], "caution": "Some of these results are doubtful; see the notes after them.", "values": {"surface_energy_J_per_m2": 0.27, "ionisation_energy_eV": 7.23, "electron_affinity_eV": 6.43, "ionisation_energy_hse06_eV": 8.36, "electron_affinity_hse06_eV": 6.15, "gap_at_face_eV": 0.43, "filled_surface_states_above_valence_top_eV": 0.36, "tensile_surface_stress_averaged_over_directions_N_per_m": -0.8, "outer_atoms_move_out_from_slab_middle_A": {"F": -0.17}, "moment_within_spheres_of_topmost_atoms_μB": {"V": 0.08}, "their_moment_within_spheres_in_the_crystal_μB": {"V": {"least": 0.1, "greatest": 0.74}}}, "structure": {"cell": {"a": 8.982, "b": 11.379, "c": 4.89, "beta": 91.41}, "sites": [["V", "4a", 0, 0.0898, 0], ["V", "4a", 0.0137, 0.4036, 0.5782], ["V", "4a", 0.2632, 0.1648, 0.5588], ["O", "4a", 0.1328, 0.0711, 0.6992], ["O", "4a", 0.1382, 0.3035, 0.6678], ["O", "4a", 0.3915, 0.169, 0.8732], ["O", "4a", 0.3852, 0.3061, 0.4159], ["O", "4a", 0.4002, 0.0742, 0.3786], ["F", "4a", 0.1204, 0.4616, 0.2692], ["F", "4a", 0.1479, 0.1737, 0.2083], ["F", "4a", 0.4078, 0.4536, 0.8407]], "relaxed_in": "r²SCAN+U (U = 1 eV on V)", "starting_structure": "a calculated one from the Alexandria database", "slab": {"atoms": 66, "thickness_A": 17.1, "surface_cell": {"a": 4.89, "b": 8.98, "gamma": 88.6}}}, "ground_state": {"method": "r²SCAN+U", "program": "dft", "energy_above_hull_meV_per_atom": 47, "magnetic_order": "ferromagnetic"}, "notes_on_the_results": {"notes": ["Relaxing moves F atoms by up to 1.4 Å, so the values are of a face that has rearranged, and may no longer end as it was cut.", "In HSE06 the crystal and the slab may have their open shells in different states, so its band edges are less sure.", "In the slab's middle, the orbitals that have a U started from the crystal's own filling. Near its faces they went on from a thinner slab's, which had started from that too. The free atoms were slightly shaken. Some or all of the outer V ions ended in another filling than the crystal's. The outer ions' other fillings weren't searched, and one may lie lower.", "Another cut of this face, which the learned potential puts about as low or lower, wasn't calculated to the end or failed a check."]}, "run_times": {"this_property": ["The learned potential PET-OMat, first guess at the structure, which DFT may not use (22 atoms): 13 s on 4 vCPUs (AMD EPYC).", "The learned potential PET-OMat, screening and relaxations of candidate slabs, 6 runs: from 2.2 min (at most 96 atoms, 1 face) to 9.4 min (at most 96 atoms, 13 faces) on 16 vCPUs (AMD EPYC), summing to 25 min.", "r²SCAN+U single point, 19 runs (spin-polarised): from 25 s (22 atoms, 120 k-points) to 15 min (132 atoms, 12 k-points, cell with vacuum) on 16 vCPUs (AMD EPYC), summing to 71 min.", "r²SCAN+U single point, 3 runs (spin-polarised, cell with vacuum): from 8.9 min (110 atoms, 60 k-points) to 21 min (132 atoms, 48 k-points) on 32 vCPUs (AMD EPYC), summing to 43 min.", "r²SCAN+U relaxation in a fixed cell, 4 runs (spin-polarised): from 93 s (22 atoms, 144 k-points, 7 steps) to 10 min (44 atoms, 15 k-points, cell with vacuum, 30 steps) on 16 vCPUs (AMD EPYC), summing to 20 min.", "r²SCAN+U single point with band energies, 2 runs (spin-polarised): 18 s (22 atoms, 90 k-points, bands at 1 k-point) and 3.6 min (66 atoms, 24 k-points, bands at 29 k-points, cell with vacuum) on 16 vCPUs (AMD EPYC).", "r²SCAN+U single point with band energies (22 atoms, 30 k-points, bands at 1 k-point, spin-polarised): 22 s on 4 vCPUs (AMD EPYC).", "HSE06 single point with band energies (22 atoms, 30 k-points, bands at 2 k-points, spin-polarised): 58 s on 16 vCPUs (AMD EPYC).", "HSE06 single point (44 atoms, 8 k-points, spin-polarised, cell with vacuum): 54 min on 16 vCPUs (AMD EPYC).", "Together these used 69 vCPU-hours.", "These runs were for 6 cuts of its faces together."]}}